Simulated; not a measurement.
{"formula": "Mn3Ni", "space_group": "P6_3/mmc", "property": "magnetic moments under pressure", "method": {"name": "r²SCAN, from cells of slightly less and more volume with the shape and atoms relaxed, at 0 K", "program": "dft", "known_error": "In our tests of r²SCAN on three strongly magnetic metals, the net moment's fall with pressure was within 12% of the measured one in two of them, but three times too small in YFe₂, and in 29 crystals whose d ln m/d ln V was 1 or more, another meta-GGA found no magnetic order in half, and typically differed by a factor of two in the rest."}, "notes": ["r²SCAN can give V, Cr or Mn moments that are too large, or that the real metal lacks, and may then make it far too soft. In one test, on ten metals in which a third or more of the atoms were of those elements and had at least 1 μB, three bulk moduli were 24 to 43% below the measured ones, and the rest within 18%.", "The remaining notes are on the crystal's structure and ground state.", "r²SCAN can give a metal moments that are too large, or that the real one lacks, and can choose the wrong order.", "r²SCAN's large moments on Mn made several metals' volumes over 5% too large in our tests."], "caution": "The crystal's structure or ground state is in some doubt; see the notes after the results.", "structure": {"cell": {"a": 5.273, "c": 4.309}, "sites": [["Mn", "6h", 0.8291, 0.6582, 0.25], ["Ni", "2c", "1/3", "2/3", 0.25]], "relaxed_in": "r²SCAN", "starting_structure": "a calculated one from the Open Quantum Materials Database"}, "values": {"log_moment_slope_with_log_volume": 0.65, "hydrostatic_bulk_modulus_GPa": 112}, "ground_state": {"method": "r²SCAN", "program": "dft", "energy_above_hull_meV_per_atom": 22, "magnetic_order": "ferrimagnetic"}, "notes_on_the_results": {"notes": ["With 2% less and more volume (steps of 0.02 in ln V), and the shape and atoms relaxed, in the same magnetic order, the pressure changes by +2.35 and −2.15 GPa, which is a bulk modulus of 112 GPa. Each 1% of volume changes a by 0.33% and c by 0.35%.", "The integral of the spin density's size, which is 2.96 μB per atom, changes by −1.32% when squeezed and by +1.27% when stretched, so d ln m/d ln V is 0.65. The net moment changes by −0.027 and +0.027 μB per formula unit.", "The remaining notes are on the crystal's structure and ground state.", "Another structure of this formula, one built by analogy with a form of Mn₃Fe, in space group P4/mmm, lies 15 meV per atom below the crystal.", "A non-collinear magnetic order, of which none was calculated, is likely to be lower.", "In its magnetic order, a distortion strains the crystal by up to 0.7% and shifts atoms by up to 0.07 Å, which is averaged out in the structure that is given."]}, "run_times": {"this_property": ["r²SCAN relaxation in a fixed cell, 6 runs (8 atoms, 864 k-points, spin-polarised): from 15 s (1 step) to 27 s (3 steps) on 16 vCPUs (AMD EPYC), summing to 2.2 min."]}}